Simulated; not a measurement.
{"defect": "Si in place of Hf", "place": "3.6 Å from the electrode's outer plane at interface 1, in the monoclinic HfO₂", "stack": "monoclinic HfO₂(010) between TiN(001) electrodes with 3.7 more O per nm²", "series": ["Si in place of the oxide's cation, in a stack of monoclinic HfO₂(010) between TiN(001) electrodes with 3.7 more O per nm², by its depth", "Impurities in place of the oxide's cation at interface 1, in a stack of monoclinic HfO₂(010) between TiN(001) electrodes with 3.7 more O per nm², by the element", "Si in place of the oxide's cation at the interface, for monoclinic HfO₂ between electrodes, by the electrode"], "model": "The clean cell has 296 atoms and an area of 107 Å², with sides of 10.6 and 10.7 Å. It repeats the electrode and the oxide with no vacuum, so it's a shorted capacitor with two interfaces, whose outer planes of metal are 21.8 Å apart. The electrode is 5 atomic planes of rock-salt TiN(001). It's strained by +2.5% and −3.0% in the plane, to fit the oxide, which has r²SCAN's lattice. The oxide has 4 O atoms beyond its formula for each interface. From interface 1 to 2, its planes of 8 cations have 12, 16, 16, 16, 16, 16, 16 and 12 O atoms before, between and after them. The learned potential PET-MAD annealed its faces from 2200 K, with springs that kept the electrode whole and the layers from mixing. r²SCAN took the lowest of 3 such stacks, tried 14 local disturbances on it (none of the last round lowered it by over 0.06 eV), and relaxed its atoms and period. It is one model, and a real interface has many structures. ", "method": "Plane-wave PAW DFT, with waves that fade out about a cutoff of 510 eV and end at 561, a shifted 2×2×1 k-mesh and 0.2 eV of Gaussian smearing, extrapolated to none. The meta-GGA r²SCAN relaxed all the atoms. The screened hybrid HSE06, the meta-GGA LAK and the GGA PBEsol are single points on its structures. Each functional's last run had a search for lower electronic states, and a free spin unless a note says otherwise. A hybrid gives the oxide the widest gap of these, and is the least suited to the metal. The learned potential PET-MAD relaxed 29 starts at this site. r²SCAN relaxed 3 of the resulting forms. Before r²SCAN's lowest form was chosen, another learned potential relaxed 64 distortions of the best so far, and r²SCAN relaxed 2 of the new forms that it gave. The lattice is the clean stack's. Every formation energy includes r²SCAN's step to a 4×4×1 mesh, which is −0.03 eV. The oxide's band edges are its bulk's in the same functional, lined up by the potential at its inner atoms. The cell is neutral, so any charge on the defect comes from the electrodes, whose Fermi level sets it. Every value is for this cell's 9.4 × 10¹³ defects per cm², with no correction to a lone defect. Inside the oxide that density favours smaller charges, lowers a positive defect's levels and raises a negative one's. No value has vibrations or temperature.", "known_errors": "Against 10 measured barriers for electrons, in stacks with stoichiometric interfaces, HSE06 was 1.34 eV off on average (42% of their size), mostly too low. That failed our check, as it did no better between like cases than predicting no change. Against 8 measured barriers for electrons, in stacks with oxidised interfaces, HSE06 was 0.80 eV off on average (25% of their size), mostly too low. That failed our check, as it did no better between like cases than predicting no change. A defect's shift of the barrier had the measured sign in 9 of 9 cases in HSE06, as a median over sites, though 7 of those medians were under 0.1 eV. No formation energy or size of a shift was checked. Where this model's barriers differ from a real gate's, a defect inside the oxide can take another charge there, and its energy differs by about its charge times that. In r²SCAN, doubling the cell's area (at one k-point) lowered the formation energies of charged defects inside the oxide by 0.07 to 0.21 eV in HfO₂ (four cases, averaging 3.5% of their mean size) and by 0.4 to 0.5 eV in SiO₂ (three, 23%). It moved two in amorphous Al₂O₃ by −0.1 and +0.7 eV, the second of which had rebuilt the small cell's glass, and two at an interface by up to 0.06 eV. A harder search, from other random starts, agreed within 0.02 eV in 22 of 23 sampled cases, and lowered one O vacancy in a glass by 1.4 eV (23%). Both used only PET-MAD. Further starts from another learned potential lowered 5 of 50 cases by over 0.1 eV, by a median of 0.4 eV (19%) and up to 4.8, and the method says whether this case had those. No search annealed, so a lower form can still be missed, above all in a glass.", "notes": ["In r²SCAN the bonding also changed over 5 Å from the defect (Hf129–O292), which is particular to this model, and the bands' shifts include that dipole."], "conventions": "A formation energy exchanges atoms with Si and hcp Hf. A solid element has its r²SCAN structure and no spin, and a hybrid's energy for a metal is a doubtful zero. Edges and peaks count from the Fermi level, and the near atoms' places from the defect, with z rising through the oxide from interface 1 to 2. The barrier runs from the Fermi level to the oxide's conduction edge. The bands' shift fades towards a far electrode because the two are shorted. The barrier's shift follows that of the bands back to the nearer interface, and a positive one raises the electrode's effective work function. A peak is one in the density of Kohn–Sham states on the oxide's atoms near the defect, between −5 and +2.8 eV, and isn't a charge transition level. An orbital of both spins that lay wholly on those atoms would count as two states.", "the_site_in_the_clean_stack_in_r²SCAN": [{"atom": "Hf131", "bonds_angstrom": ["O 1.95", "O 2.01", "O 2.12", "O 2.17", "O 2.19", "O 2.25"], "bader_charge": 2.72}], "formation_energy_eV": {"HSE06": 2.76, "LAK": 2.82, "r²SCAN": 2.81, "PBEsol": 2.52}, "electron_barrier_of_the_clean_interface_eV": {"HSE06": 1.96, "LAK": 1.81, "r²SCAN": 1.71, "PBEsol": 1.47}, "shift_of_that_barrier_eV": {"HSE06": -0.08, "LAK": -0.1, "r²SCAN": -0.1, "PBEsol": -0.1}, "agreement_of_the_functionals": {"formation_energy": "the same sign in all, with a spread of 0.30 eV, or 11% of its mean size", "shift_of_the_barrier": "the same sign in all, with a spread of 0.02 eV, or 21% of its mean size"}, "relaxed_structure": {"r²SCAN": {"bonds_angstrom": {"Si297": {"O121": 1.61, "O139": 1.63, "O143": 1.68, "O147": 1.69}}, "new_bonds_between_host_atoms_angstrom": {"N116–Hf130": 2.49, "O126–Hf130": 2.25, "Hf129–O292": 2.46}, "broken_bonds_angstrom": {"Hf130–O149": 3.29}, "largest_move_of_a_host_atom_angstrom": {"within 5 Å": 0.71, "beyond": 0.42}, "near_atoms_angstrom": {"Si297": [0.0, 0.0, 0.0], "O121": [0.6, -0.16, -1.49], "O139": [-0.23, -1.51, 0.57], "O143": [1.13, 0.99, 0.76], "O147": [-1.36, 0.79, 0.62], "O126": [-0.99, 2.28, -1.63], "O151": [2.42, -1.44, 1.08], "O127": [-1.46, -2.01, -1.76], "Hf153": [-0.05, 2.45, 1.95], "O163": [0.9, -0.95, 3.04], "Hf155": [0.81, -2.7, 1.88], "Ti104": [0.89, -0.43, -3.31], "O152": [-2.84, -1.62, 1.1], "Hf159": [2.6, 0.17, 2.36], "Hf135": [-1.99, -2.91, -0.14], "Hf160": [-2.75, 0.11, 2.29], "Hf134": [-2.76, 2.34, -0.55]}}}, "other_minima_without_the_electronic_search": {"r²SCAN": [{"eV_higher": 0.09, "bonded_to": "four O"}, {"eV_higher": 0.42, "bonded_to": "five O"}, {"eV_higher": 0.75, "bonded_to": "five O"}]}, "electrons": {"HSE06": {"oxide_edges_nearest_the_defect_in_the_clean_stack_eV": {"valence": -3.72, "conduction": 1.96}, "those_edges_as_the_layer_of_defects_shifts_them_eV": {"valence": -3.77, "conduction": 1.91}, "peaks_that_it_adds_in_that_gap": "none found", "bader_electrons_gained_by_the_electrode": 0.08, "bader_charges": {"Si297": 3.29, "O121": -1.46, "O139": -1.54, "O143": -1.56, "O147": -1.56}, "their_changes_from_the_clean_stack": {"O121": -0.23, "O139": -0.19, "O143": -0.15, "O147": -0.16}, "spin_on_the_near_atoms_muB": 0.0, "shift_of_the_oxide's_bands_eV_by_distance_from_that_interface": {"5 Å": -0.04, "8 Å": -0.05, "11 Å": -0.03, "15 Å": -0.02, "18 Å": -0.01}}, "LAK": {"oxide_edges_nearest_the_defect_in_the_clean_stack_eV": {"valence": -2.99, "conduction": 1.81}, "those_edges_as_the_layer_of_defects_shifts_them_eV": {"valence": -3.05, "conduction": 1.75}, "peaks_that_it_adds_in_that_gap": "none found", "bader_electrons_gained_by_the_electrode": 0.1, "bader_charges": {"Si297": 3.34, "O121": -1.47, "O139": -1.55, "O143": -1.57, "O147": -1.57}, "their_changes_from_the_clean_stack": {"O121": -0.24, "O139": -0.2, "O143": -0.16, "O147": -0.17}, "spin_on_the_near_atoms_muB": 0.0, "shift_of_the_oxide's_bands_eV_by_distance_from_that_interface": {"5 Å": -0.05, "8 Å": -0.06, "11 Å": -0.04, "15 Å": -0.03, "18 Å": -0.01}}, "r²SCAN": {"oxide_edges_nearest_the_defect_in_the_clean_stack_eV": {"valence": -2.87, "conduction": 1.71}, "those_edges_as_the_layer_of_defects_shifts_them_eV": {"valence": -2.94, "conduction": 1.65}, "peaks_that_it_adds_in_that_gap": "none found", "bader_electrons_gained_by_the_electrode": 0.09, "bader_charges": {"Si297": 3.31, "O121": -1.44, "O139": -1.53, "O143": -1.55, "O147": -1.55}, "their_changes_from_the_clean_stack": {"O121": -0.24, "O139": -0.2, "O143": -0.17, "O147": -0.17}, "spin_on_the_near_atoms_muB": 0.0, "shift_of_the_oxide's_bands_eV_by_distance_from_that_interface": {"5 Å": -0.05, "8 Å": -0.06, "11 Å": -0.04, "15 Å": -0.03, "18 Å": -0.01}}, "PBEsol": {"oxide_edges_nearest_the_defect_in_the_clean_stack_eV": {"valence": -2.5, "conduction": 1.47}, "those_edges_as_the_layer_of_defects_shifts_them_eV": {"valence": -2.57, "conduction": 1.4}, "peaks_that_it_adds_in_that_gap": "none found", "bader_electrons_gained_by_the_electrode": 0.09, "bader_charges": {"Si297": 3.21, "O121": -1.39, "O139": -1.48, "O143": -1.5, "O147": -1.5}, "their_changes_from_the_clean_stack": {"O121": -0.24, "O139": -0.21, "O143": -0.17, "O147": -0.18}, "spin_on_the_near_atoms_muB": 0.0, "shift_of_the_oxide's_bands_eV_by_distance_from_that_interface": {"5 Å": -0.06, "8 Å": -0.06, "11 Å": -0.04, "15 Å": -0.03, "18 Å": -0.02}}}, "run_times": ["search of the defect's forms with the learned potential PET-MAD (296 atoms): 319 s on 16 vCPUs (Intel Xeon).", "relaxation with r²SCAN, 7 runs (296 atoms): 136 to 944 s each on 16 vCPUs (AMD EPYC, Intel Xeon).", "single point with r²SCAN, 4 runs (296 atoms): 256 to 897 s each on 32 vCPUs (AMD EPYC).", "relaxations with a learned potential, and not DFT (296 atoms): 12 s on one shared H100.", "single point with HSE06 (296 atoms): 221 s on one H100.", "single point with HSE06 (296 atoms): 255 s on one H200.", "single point with LAK, 2 runs (296 atoms): 731 to 1,076 s each on 32 vCPUs (AMD EPYC).", "single point with PBEsol, 2 runs (296 atoms): 474 to 717 s each on 32 vCPUs (AMD EPYC, Intel Xeon)."]}